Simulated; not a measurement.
{"subject": "Diffusion of P along the Σ5 (310)[001] symmetric tilt boundary of W (bcc)", "series": ["Solutes and the host's own atoms diffusing along the Σ5 (310)[001] symmetric tilt boundary of W (bcc), in which the moving element changes", "Diffusion of P along grain boundaries of W (bcc), in which the boundary changes", "Diffusion of P along the Σ5 (310)[001] symmetric tilt boundary of metals, in which the host changes"], "method": "Plane-wave PAW r²SCAN, at a cutoff of 330 eV, with no spin–orbit coupling, zero-point energy, tunnelling or entropy. The periodic cell has 130 sites and one defect, 9.4 Å from its images. Its size is fixed, as are the atoms at its second boundary, 13.3 Å away. The perfect crystal's cell has 128 sites, and meshes that are about as dense. A learned potential proposed the defect's forms and the hops between them, some of several atoms at once, within about 4.5 Å of the boundary. An optimiser of ours then relaxed on r²SCAN's forces the forms that might be lowest, and the forms and saddles of the lowest routes, aiming at 0.03 eV/Å, on 5 k-points and with a Gaussian smearing of 0.25 eV. Those runs had no spin. Hops in which atoms pass from site to site in a ring round the cell were left out. Each relaxed hop was traced from end to end, in steps that move no atom by more than about 1 Å, so a short one may have no points but its ends and its top. No frequencies were calculated. Each energy is a single point on 26 k-points, with a search for lower electronic states, extrapolated from a smearing of 0.15 eV. There the program solves a few k-points and interpolates to the rest, and the search's trials take a coarser mesh. The other methods are such single points on r²SCAN's deciding structures, on 26 k-points, scaled to their own volume of W: PBEsol (330 eV, lengths × 0.9952) and RPBE (330 eV, lengths × 1.0091). Lengths, charges and moments are r²SCAN's. A route is a chain of hops that carries P on without end, at least partly along the named direction, and its migration barrier is its highest point over that defect's lowest form. A guest and its vacancy or extra atom travel together, within about half the cell's width, so routes on which they part are left out. Each activation energy counts from the lowest state in its own cell, so where the boundary binds the mover it can have a higher one than the crystal and still carry more. An activation energy adds the cost of forming that defect from the lowest state of P in the same cell, with the host's atoms taken from or given to the perfect crystal.", "known_errors": "In random cases without a gap, a second search, twice as hard and on another potential, changed the easiest direction's value by 0.03 eV on average (2% of the mean value), and by over 0.1 eV in 4 of 32, and the other direction's by 0.02 eV on average (1% of the mean value), and by over 0.1 eV in 3 of 32. In tests, mostly of metals' grain boundaries, a new search in a cell of about twice the area changed the easiest direction's value by 0.15 eV on average (8% of the mean value), and by over 0.1 eV in 7 of 12, and the other direction's by 0.13 eV on average (6% of the mean value), and by over 0.1 eV in 3 of 11. One ordered boundary or interface at 0 K isn't a real one, which is more disordered and has many routes.", "lab_check": "This sort missed its lab check, of activation energies in metals. Differences between guests in one metal were off by 0.41 eV, or 148% of their measured size. Differences between metals' self-diffusion were off by 0.50 eV, or 54% of their measured size. Most guests' measurements are of the triple product, which includes segregation, and were compared with the route's top over the guest in the perfect crystal. The median of three of our higher-energy boundaries stood for a polycrystal. Each was taken in its easiest direction, though a real polycrystal needs the harder ones too.", "clean_boundary": {"method": "r²SCAN", "crystal": "bcc", "sigma": 5, "disorientation_deg": 36.87, "energy_J_m2": 2.387, "excess_volume_A": 0.31, "work_of_separation_J_m2": 5.77, "roomiest_hole_radius_A": 2.23, "roomiest_hole_radius_in_the_bulk_A": 1.77, "repeat_in_coincidence_cells": 1, "found_by": "A search of 2,115 trials on interatomic potentials, ranked by the learned PET-MAD, varied the grains' slide, the boundary's number of atoms and its repeat, at the crystal's composition. r²SCAN relaxed the lowest candidates, and this is the lowest of those that ended soundly, or the simplest that ties with it."}, "in_the_perfect_crystal": [{"defect": "P on a site", "searched": {"PET-MAD": {"starts": 5, "forms": 1}, "r²SCAN": {"forms": 1}}, "forms": [{"form": "A", "P": {"neighbours_A": {"W": [2.73, 2.73, 2.73, 2.73, 2.74, 2.74, 2.74, 2.74, 3.17, 3.17, 3.17, 3.17, 3.17, 3.17]}, "next_atom_beyond_those_A": 4.47, "Voronoi_volume_A3": 15.8, "from_the_nearest_W_site_A": 0.0, "Bader_charge_e": -0.93}, "over_the_lowest_form_eV": {"r²SCAN": 0.0}}], "lowest_form_over_the_lowest_state_of_P_here_eV": {"r²SCAN": 0.0, "PBEsol": 0.0, "RPBE": 0.0}}, {"defect": "P in place of W, with one W vacancy", "searched": {"PET-MAD": {"starts": 25, "forms": 5, "paths": 16}, "r²SCAN": {"forms": 2, "paths": 2, "further_tops_looked_at": 1}}, "forms": [{"form": "A", "P": {"neighbours_A": {"W": [2.55, 2.55, 2.56, 2.77, 2.78, 2.78, 3.06, 3.06, 3.07]}, "next_atom_beyond_those_A": 3.51, "Voronoi_volume_A3": 18.5, "from_the_nearest_W_site_A": 0.76, "Bader_charge_e": -0.84}, "emptiest_W_site_before_it_was_emptied": {"neighbours_A": {"W": [2.74, 2.74, 2.74, 2.74, 2.74, 2.74, 2.74, 2.74, 3.17, 3.17, 3.17, 3.17, 3.17, 3.17]}, "next_atom_beyond_those_A": 4.48, "Voronoi_volume_A3": 15.9}, "nearest_atom_to_that_site_now_A": 1.98, "P_to_that_A": 1.98, "over_the_lowest_form_eV": {"r²SCAN": 0.0}}, {"form": "B", "P": {"neighbours_A": {"W": [2.62, 2.62, 2.62, 2.62, 2.85, 2.85, 2.85, 2.85, 3.16, 3.16, 3.17, 3.17, 3.37]}, "next_atom_beyond_those_A": 4.31, "Voronoi_volume_A3": 16.2, "from_the_nearest_W_site_A": 0.2, "Bader_charge_e": -1.0}, "emptiest_W_site_before_it_was_emptied": {"neighbours_A": {"W": [2.74, 2.74, 2.74, 2.74, 2.74, 2.74, 2.74, 2.74, 3.17, 3.17, 3.17, 3.17, 3.17, 3.17]}, "next_atom_beyond_those_A": 4.48, "Voronoi_volume_A3": 15.9}, "nearest_atom_to_that_site_now_A": 2.71, "P_to_that_A": 2.97, "over_the_lowest_form_eV": {"r²SCAN": 0.35}}], "lowest_form_over_the_lowest_state_of_P_here_eV": {"r²SCAN": 2.92, "PBEsol": 2.92, "RPBE": 2.63}, "main_hops": [{"hop": 1, "between_forms": ["B", "B"], "atoms_that_move_A": [["P", 2.77]], "P_at_the_top": {"neighbours_A": {"W": [2.29, 2.29, 2.29, 2.29]}, "next_atom_beyond_those_A": 3.54, "Voronoi_volume_A3": 18.7, "Bader_charge_e": -0.77}, "top_over_its_two_ends_eV": {"r²SCAN": [0.85, 0.85]}, "top_over_the_lowest_form_eV": {"r²SCAN": 1.2}}, {"hop": 2, "between_forms": ["A", "B"], "atoms_that_move_A": [["W", 2.7]], "W_at_the_top": {"neighbours_A": {"P": [2.6], "W": [2.64, 2.64, 2.73, 2.74, 2.74]}, "next_atom_beyond_those_A": 3.16, "Voronoi_volume_A3": 19.4, "Bader_charge_e": 0.22}, "top_over_its_two_ends_eV": {"r²SCAN": [2.14, 1.8]}, "top_over_the_lowest_form_eV": {"r²SCAN": 2.14}}], "lowest_route_in_any_direction": {"hops_in_a_repeat": 5, "repeat_A": 3.17, "highest_hop": 2, "migration_barrier_eV": {"r²SCAN": 2.14, "PBEsol": 1.92, "RPBE": 1.93}}}, {"defect": "P as an interstitial, or on a site beside an interstitial W atom", "searched": {"PET-MAD": {"starts": 35, "forms": 1, "paths": 33}, "r²SCAN": {"forms": 1, "paths": 1, "further_tops_looked_at": 1}}, "forms": [{"form": "A", "P": {"neighbours_A": {"W": [2.13, 2.13, 2.32, 2.32, 2.32, 2.32]}, "next_atom_beyond_those_A": 3.57, "Voronoi_volume_A3": 11.4, "from_the_nearest_W_site_A": 1.58, "Bader_charge_e": -1.2}, "over_the_lowest_form_eV": {"r²SCAN": 0.0}}], "lowest_form_over_the_lowest_state_of_P_here_eV": {"r²SCAN": 4.43, "PBEsol": 4.66, "RPBE": 4.18}, "main_hops": [{"hop": 1, "between_forms": ["A", "A"], "atoms_that_move_A": [["P", 2.24]], "P_at_the_top": {"neighbours_A": {"W": [2.17, 2.18, 2.19, 2.2]}, "next_atom_beyond_those_A": 2.75, "Voronoi_volume_A3": 12.1, "Bader_charge_e": -1.01}, "top_over_its_two_ends_eV": {"r²SCAN": [0.47, 0.47]}, "top_over_the_lowest_form_eV": {"r²SCAN": 0.47}}], "lowest_route_in_any_direction": {"hops_in_a_repeat": 2, "repeat_A": 3.17, "highest_hop": 1, "migration_barrier_eV": {"r²SCAN": 0.47, "PBEsol": 0.39, "RPBE": 0.39}}}], "at_the_boundary": [{"defect": "P on a site", "searched": {"PET-MAD": {"starts": 21, "forms": 6}, "r²SCAN": {"forms": 2}}, "forms": [{"form": "A", "P": {"height_A": 1.38, "neighbours_A": {"W": [2.48, 2.51, 2.55, 2.65, 2.69, 2.74, 2.97, 2.99, 3.01, 3.03]}, "next_atom_beyond_those_A": 3.39, "Voronoi_volume_A3": 15.8, "from_the_nearest_W_site_A": 0.27, "Bader_charge_e": -1.03}, "over_the_lowest_form_eV": {"r²SCAN": 0.0}}], "lowest_form_over_the_lowest_state_of_P_here_eV": {"r²SCAN": 0.97, "PBEsol": 0.95, "RPBE": 0.95}}, {"defect": "P in place of W, with one W vacancy", "not_calculated": "The learned potential put this defect's forms, and any routes that it found, over 1 eV above another's."}, {"defect": "P as an interstitial, or on a site beside an interstitial W atom", "searched": {"PET-MAD": {"starts": 156, "forms": 45, "paths": 52}, "r²SCAN": {"forms": 3, "paths": 3, "further_tops_looked_at": 2}}, "forms": [{"form": "A", "P": {"height_A": 0.0, "neighbours_A": {"W": [2.35, 2.36, 2.43, 2.43, 2.47, 2.47, 2.51, 2.51]}, "next_atom_beyond_those_A": 3.24, "Voronoi_volume_A3": 12.1, "from_the_nearest_W_site_A": 2.1, "Bader_charge_e": -1.38}, "over_the_lowest_form_eV": {"r²SCAN": 0.0}}, {"form": "B", "P": {"height_A": 1.11, "neighbours_A": {"W": [2.33, 2.38, 2.42, 2.48, 2.52, 2.59, 2.63]}, "next_atom_beyond_those_A": 3.03, "Voronoi_volume_A3": 13.8, "from_the_nearest_W_site_A": 1.18, "Bader_charge_e": -1.2}, "W_atom_farthest_off_a_site": {"height_A": 0.51, "neighbours_A": {"P": [2.33], "W": [2.46, 2.54, 2.65, 2.67, 2.71, 2.94, 2.97, 2.99]}, "next_atom_beyond_those_A": 3.17, "Voronoi_volume_A3": 15.0, "from_the_nearest_W_site_A": 1.3}, "P_to_that_A": 2.33, "host_atoms_well_off_their_sites": 1, "over_the_lowest_form_eV": {"r²SCAN": 1.48}}], "lowest_form_over_the_lowest_state_of_P_here_eV": {"r²SCAN": 0.0, "PBEsol": 0.0, "RPBE": 0.0}, "main_hops": [{"hop": 1, "between_forms": ["B", "A"], "atoms_that_move_A": [["P", 2.63], ["W", 1.41]], "P_at_the_top": {"height_A": 0.8, "neighbours_A": {"W": [2.3, 2.33, 2.38, 2.45, 2.5, 2.55]}, "next_atom_beyond_those_A": 3.04, "Voronoi_volume_A3": 14.5, "Bader_charge_e": -1.09}, "top_over_its_two_ends_eV": {"r²SCAN": [1.06, 2.54]}, "top_over_the_lowest_form_eV": {"r²SCAN": 2.54}}], "lowest_route_along_[001]": {"hops_in_a_repeat": 3, "repeat_A": {"[001]": 1.58, "[1-30]": 5.01}, "highest_hop": 1, "migration_barrier_eV": {"r²SCAN": 2.54, "PBEsol": 2.28, "RPBE": 2.23}}, "lowest_route_along_[1-30]": {"hops_in_a_repeat": 3, "repeat_A": {"[001]": 1.58, "[1-30]": 5.01}, "highest_hop": 1, "migration_barrier_eV": {"r²SCAN": 2.54, "PBEsol": 2.28, "RPBE": 2.23}}}], "result": {"in the perfect crystal": {"carried_in_r²SCAN_by": "P as an interstitial, or on a site beside an interstitial W atom", "activation_energy_eV": {"r²SCAN": 4.9, "PBEsol": 4.85, "RPBE": 4.56}}, "along [001]": {"carried_in_r²SCAN_by": "P as an interstitial, or on a site beside an interstitial W atom", "activation_energy_eV": {"r²SCAN": 2.54, "PBEsol": 2.28, "RPBE": 2.23}}, "along [1-30]": {"carried_in_r²SCAN_by": "P as an interstitial, or on a site beside an interstitial W atom", "activation_energy_eV": {"r²SCAN": 2.54, "PBEsol": 2.28, "RPBE": 2.23}}, "segregation_energy_eV_negative_if_bound": {"r²SCAN": -2.84, "PBEsol": -2.54, "RPBE": -2.57}, "easiest_top_over_the_lowest_state_in_the_perfect_crystal_eV": {"r²SCAN": -0.3, "PBEsol": -0.26, "RPBE": -0.34}, "easiest_direction_less_the_perfect_crystal_eV": {"r²SCAN": -2.36, "PBEsol": -2.57, "RPBE": -2.33}, "agreement": "The methods agree on the sign. In r²SCAN, PBEsol and RPBE the activation energy is lower along the boundary. They span 0.24 eV, or 9% of the largest.", "with_the_segregation_energy_counted": {"about": "That difference plus the segregation energy is the change in the activation energy of the flux of P, while it's dilute and in equilibrium with the perfect crystal. A strongly bound one soon fills its sites, and then gains less.", "easiest_direction_less_the_perfect_crystal_eV": {"r²SCAN": -5.2, "PBEsol": -5.11, "RPBE": -4.9}, "agreement": "The methods agree on the sign. In r²SCAN, PBEsol and RPBE that flux has a lower activation energy along the boundary. They span 0.30 eV, or 6% of the largest."}, "log10_rates": {"about": "The common logarithm of (kT/h) exp(−E/kT), per second, with that activation energy as E. The prefactor is assumed, and entropies and correlation are left out, so it may be off by a few powers of ten.", "at_100_C": {"easiest direction": {"r²SCAN": -21.4, "PBEsol": -17.9, "RPBE": -17.2, "spread": 4.2}, "perfect crystal": {"r²SCAN": -53.3, "PBEsol": -52.6, "RPBE": -48.7, "spread": 4.6}}, "at_400_C": {"easiest direction": {"r²SCAN": -5.9, "PBEsol": -3.9, "RPBE": -3.5, "spread": 2.4}, "perfect crystal": {"r²SCAN": -23.5, "PBEsol": -23.2, "RPBE": -21.0, "spread": 2.5}}}}, "structures": {"of": "P as an interstitial, or on a site beside an interstitial W atom, at the boundary, relaxed in r²SCAN", "cell_A": [[7.9225, 5.0106, 0.0], [-7.9225, 5.0106, 0.0], [0.0, 0.0, 26.6772]], "boundary_at_z_A": 13.34, "symbols": "W W W W W W W W W W W W W W W W W W W W W W W W W W W W W W W W W W W W W W W W W W W W W W W W W W W W W W W W W W W W W W W W W W W W W W W W W W W W W W W W W W W W W W W W W W W W W W W W W W W W W W W W W W W W W W W W W W W W W W W W W W W W W W W W W W P", "lowest_form_A": [[-1.58, 9.49, 0.0], [-1.21, 6.52, 1.23], [-1.96, 6.52, 25.45], [1.58, 9.49, 0.0], [1.96, 6.52, 1.23], [1.21, 6.52, 25.45], [3.17, 4.48, 0.0], [3.54, 1.51, 1.23], [2.8, 1.51, 25.45], [4.75, 9.49, 0.0], [5.13, 6.52, 1.23], [4.38, 6.52, 25.45], [7.92, 9.49, 0.0], [8.3, 6.52, 1.23], [7.55, 6.52, 25.45], [-2.88, 8.52, 2.14], [-2.88, 5.5, 3.15], [-1.31, 7.52, 4.16], [-2.9, 9.52, 5.14], [-2.91, 6.51, 6.14], [-1.33, 8.51, 7.15], [-4.51, 5.5, 8.15], [-2.94, 7.51, 9.11], [-1.35, 9.53, 10.12], [-1.38, 6.46, 11.07], [-3.23, 5.48, 13.33], [-3.4, 8.52, 14.6], [-1.8, 6.47, 15.61], [-1.82, 9.53, 16.55], [-3.41, 7.51, 17.55], [-1.83, 5.5, 18.54], [-1.84, 8.52, 19.53], [-3.43, 6.51, 20.54], [-0.27, 9.52, 21.53], [-1.86, 7.52, 22.52], [-3.46, 5.5, 23.52], [-3.46, 8.52, 24.54], [0.28, 8.52, 2.14], [0.29, 5.5, 3.15], [1.86, 7.52, 4.16], [0.27, 9.52, 5.15], [0.26, 6.51, 6.14], [1.84, 8.52, 7.15], [-1.34, 5.5, 8.14], [0.24, 7.5, 9.13], [1.82, 9.51, 10.16], [1.79, 6.5, 11.18], [0.23, 8.52, 12.08], [0.06, 5.48, 13.34], [-0.15, 8.58, 14.72], [1.37, 6.48, 15.53], [1.38, 9.55, 16.57], [-0.23, 7.51, 17.56], [1.34, 5.5, 18.53], [1.33, 8.52, 19.53], [-0.26, 6.51, 20.54], [2.9, 9.52, 21.53], [1.3, 7.52, 22.52], [-0.29, 5.5, 23.52], [-0.29, 8.52, 24.54], [1.87, 3.51, 2.14], [1.87, 0.49, 3.15], [3.45, 2.51, 4.16], [1.85, 4.51, 5.15], [1.85, 1.5, 6.14], [3.42, 3.5, 7.14], [0.25, 0.49, 8.15], [1.82, 2.48, 9.13], [3.37, 4.54, 10.1], [3.38, 1.47, 11.14], [1.88, 3.49, 12.08], [1.59, 0.52, 13.34], [1.3, 3.47, 14.59], [2.96, 1.5, 15.49], [2.93, 4.5, 16.52], [1.34, 2.49, 17.54], [2.93, 0.5, 18.53], [2.91, 3.51, 19.52], [1.32, 1.5, 20.54], [4.48, 4.51, 21.53], [2.89, 2.51, 22.52], [1.3, 0.49, 23.52], [1.3, 3.51, 24.54], [3.45, 8.52, 2.14], [3.46, 5.5, 3.15], [5.03, 7.52, 4.16], [3.44, 9.52, 5.15], [3.43, 6.51, 6.14], [5.01, 8.52, 7.16], [1.82, 5.51, 8.14], [3.41, 7.5, 9.14], [4.98, 9.51, 10.15], [4.98, 6.5, 11.16], [3.45, 8.48, 12.09], [3.16, 5.53, 13.33], [2.88, 8.5, 14.6], [4.52, 6.49, 15.49], [4.51, 9.51, 16.53], [2.93, 7.5, 17.55], [4.5, 5.51, 18.53], [4.5, 8.51, 19.52], [2.9, 6.51, 20.54], [6.07, 9.52, 21.53], [4.47, 7.52, 22.52], [2.88, 5.5, 23.52], [2.88, 8.52, 24.54], [6.62, 8.52, 2.14], [6.63, 5.5, 3.15], [8.2, 7.52, 4.16], [6.6, 9.52, 5.15], [6.6, 6.51, 6.14], [8.18, 8.51, 7.15], [5.0, 5.51, 8.14], [6.58, 7.5, 9.14], [8.16, 9.51, 10.15], [8.16, 6.49, 11.18], [6.63, 8.49, 12.09], [6.34, 5.55, 13.34], [6.04, 8.49, 14.59], [7.69, 6.51, 15.52], [7.69, 9.51, 16.52], [6.09, 7.5, 17.54], [7.68, 5.51, 18.54], [7.66, 8.52, 19.52], [6.07, 6.51, 20.54], [9.24, 9.52, 21.53], [7.64, 7.52, 22.52], [6.05, 5.5, 23.52], [6.05, 8.52, 24.54], [-3.02, 8.58, 11.96], [-1.58, 7.32, 13.34]], "top_of_the_easiest_route_A": [[-1.58, 9.49, 0.0], [-1.21, 6.52, 1.23], [-1.96, 6.52, 25.45], [1.58, 9.49, 0.0], [1.96, 6.52, 1.23], [1.21, 6.52, 25.45], [3.17, 4.48, 0.0], [3.54, 1.51, 1.23], [2.8, 1.51, 25.45], [4.75, 9.49, 0.0], [5.13, 6.52, 1.23], [4.38, 6.52, 25.45], [7.92, 9.49, 0.0], [8.3, 6.52, 1.23], [7.55, 6.52, 25.45], [-2.88, 8.53, 2.14], [-2.88, 5.52, 3.15], [-1.3, 7.55, 4.16], [-2.9, 9.55, 5.15], [-2.9, 6.55, 6.14], [-1.32, 8.56, 7.15], [-4.5, 5.57, 8.13], [-2.91, 7.57, 9.13], [-1.35, 9.6, 10.13], [-1.32, 6.58, 11.17], [-2.87, 8.56, 12.08], [-3.02, 5.83, 13.26], [-3.47, 8.44, 14.6], [-1.81, 6.42, 15.59], [-1.86, 9.49, 16.54], [-3.43, 7.45, 17.55], [-1.86, 5.45, 18.56], [-1.86, 8.48, 19.53], [-3.45, 6.47, 20.54], [-0.28, 9.49, 21.53], [-1.87, 7.5, 22.52], [-3.46, 5.48, 23.53], [-3.46, 8.52, 24.54], [0.28, 8.53, 2.14], [0.29, 5.52, 3.15], [1.87, 7.55, 4.16], [0.27, 9.55, 5.14], [0.27, 6.55, 6.14], [1.85, 8.56, 7.15], [-1.31, 5.56, 8.14], [0.26, 7.56, 9.13], [1.81, 9.61, 10.1], [1.82, 6.56, 11.18], [0.25, 8.62, 12.04], [0.08, 5.6, 13.33], [-0.52, 8.47, 14.52], [1.26, 6.33, 15.66], [1.33, 9.42, 16.46], [-0.28, 7.46, 17.57], [1.34, 5.45, 18.58], [1.32, 8.47, 19.52], [-0.28, 6.47, 20.55], [2.89, 9.48, 21.53], [1.3, 7.5, 22.52], [-0.3, 5.48, 23.53], [-0.29, 8.52, 24.54], [1.87, 3.52, 2.14], [1.88, 0.51, 3.15], [3.45, 2.54, 4.16], [1.86, 4.54, 5.15], [1.85, 1.54, 6.14], [3.43, 3.55, 7.15], [0.25, 0.56, 8.13], [1.83, 2.56, 9.13], [3.41, 4.58, 10.15], [3.42, 1.57, 11.13], [1.88, 3.54, 12.09], [1.58, 0.66, 13.3], [1.38, 3.48, 14.62], [2.95, 1.4, 15.49], [2.95, 4.44, 16.56], [1.36, 2.41, 17.55], [2.9, 0.43, 18.51], [2.9, 3.45, 19.54], [1.31, 1.45, 20.53], [4.48, 4.48, 21.53], [2.88, 2.48, 22.52], [1.29, 0.47, 23.52], [1.29, 3.5, 24.54], [3.45, 8.53, 2.14], [3.46, 5.52, 3.15], [5.04, 7.55, 4.16], [3.44, 9.55, 5.14], [3.44, 6.55, 6.14], [5.02, 8.56, 7.14], [1.84, 5.56, 8.15], [3.42, 7.56, 9.12], [5.01, 9.61, 10.1], [4.96, 6.56, 11.14], [3.41, 8.66, 11.92], [3.26, 5.51, 13.28], [2.08, 7.92, 13.98], [4.54, 6.49, 15.49], [4.51, 9.45, 16.5], [2.9, 7.46, 17.5], [4.5, 5.47, 18.53], [4.48, 8.47, 19.52], [2.9, 6.48, 20.53], [6.06, 9.48, 21.54], [4.47, 7.5, 22.51], [2.88, 5.48, 23.53], [2.88, 8.51, 24.54], [6.62, 8.54, 2.14], [6.63, 5.52, 3.15], [8.21, 7.55, 4.16], [6.61, 9.55, 5.15], [6.61, 6.55, 6.14], [8.19, 8.57, 7.15], [5.0, 5.56, 8.15], [6.59, 7.57, 9.13], [8.17, 9.59, 10.17], [8.14, 6.59, 11.17], [6.51, 8.54, 12.07], [6.34, 5.62, 13.32], [6.53, 8.52, 14.64], [7.75, 6.38, 15.52], [7.71, 9.45, 16.67], [6.1, 7.45, 17.54], [7.67, 5.45, 18.52], [7.66, 8.46, 19.55], [6.07, 6.47, 20.53], [9.23, 9.48, 21.54], [7.64, 7.49, 22.52], [6.04, 5.48, 23.52], [6.04, 8.51, 24.54], [-3.63, 3.63, 14.14]]}, "run_times": ["search for forms and paths on the learned potential PET-MAD, 17 runs (127 to 131 atoms): 2 to 772 s each on 8 vCPUs (AMD EPYC, Intel Xeon).", "search for forms and paths on the learned potential PET-MAD, 2 runs (129 to 131 atoms): 1,606 to 2,380 s each on 16 vCPUs (AMD EPYC, Intel Xeon).", "force constants on the learned potential PET-MAD, from which DFT's optimiser starts, 4 runs (130 to 131 atoms): 42 to 93 s each on 8 vCPUs (AMD EPYC).", "r²SCAN relaxations of forms, paths and saddles in the DFT code, 5 runs (130 to 131 atoms): 12 to 74 s each on one H100.", "r²SCAN single point, with a search for lower electronic states, in the DFT code, 11 runs (127 to 131 atoms): 26 to 48 s each on one H100.", "PBEsol stresses of the perfect crystal, for its lattice, in the DFT code (1 atoms): 4 s on 16 vCPUs (AMD EPYC).", "PBEsol single point, with a search for lower electronic states, in the DFT code, 8 runs (127 to 131 atoms): 13 to 22 s each on one H100.", "RPBE stresses of the perfect crystal, for its lattice, in the DFT code (1 atoms): 5 s on 16 vCPUs (AMD EPYC).", "RPBE single point, with a search for lower electronic states, in the DFT code, 8 runs (127 to 131 atoms): 13 to 30 s each on one H100.", "r²SCAN single point, with a search for lower electronic states, in the DFT code, 2 runs (128 to 130 atoms): 241 to 493 s each on 16 vCPUs (AMD EPYC).", "PBEsol single point, with a search for lower electronic states, in the DFT code, 2 runs (128 to 130 atoms): 88 to 247 s each on 16 vCPUs (AMD EPYC).", "RPBE single point, with a search for lower electronic states, in the DFT code, 2 runs (128 to 130 atoms): 81 to 283 s each on 16 vCPUs (AMD EPYC).", "r²SCAN relaxations of forms, paths and saddles in the DFT code, 9 runs (127 to 129 atoms): 215 to 1,447 s each on 8 vCPUs (AMD EPYC 9755)."]}